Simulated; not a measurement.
{"formula": "K2ZrSi3O9", "space_group": "P6_3/m", "property": "thermal expansion", "method": {"name": "harmonic phonons by finite displacements in r²SCAN", "program": "Our DFT code for the forces and phonopy 4.13 for the interpolation, with our own scripts for the force constants and sums", "known_error": "In our tests of r²SCAN, 11 of 136 crystals with a measured structure had an imaginary mode, and in 7 crystals whose lowest mode was at 20i to 73i cm⁻¹, VASP's lay within 9 cm⁻¹ of it."}, "notes": ["The remaining notes are on the crystal's structure and ground state.", "The gap in r²SCAN is typically 20 to 30% too narrow, by our tests."], "caution": "Some of these results are doubtful; see the notes after them.", "structure": {"cell": {"a": 6.927, "c": 10.242}, "sites": [["K", "4f", "1/3", "2/3", 0.0547], ["Zr", "2b", 0, 0, 0], ["Si", "6h", 0.3859, 0.1241, 0.25], ["O", "6h", 0.4841, 0.3949, 0.25], ["O", "12i", 0.0161, 0.7611, 0.6167]], "relaxed_in": "r²SCAN", "starting_structure": "a measured one from the Crystallography Open Database"}, "values": {"mean_linear_expansion_at_300_K_1e-6_per_K": null}, "ground_state": {"method": "r²SCAN", "program": "our DFT code", "energy_above_hull_meV_per_atom": 0, "magnetic_order": "none"}, "notes_on_the_results": {"notes": ["No expansion was calculated, since the quasi-harmonic approximation needs every phonon to be real.", "There are imaginary modes at 1 of the 4 wavevectors that were calculated. The lowest calculated mode is 26i cm⁻¹ at M. It has 67% of its kinetic energy on O and 23% on Zr. O moves furthest. So the crystal would distort at 0 K, unless zero-point motion prevents it. Heat can make such a structure stable, which harmonic phonons can't show."]}, "run_times": {"this_property": ["Our DFT code, r²SCAN single point (30 atoms, 48 k-points): 24 s on 4 vCPUs (AMD EPYC).", "Our DFT code, r²SCAN single point, 76 runs: from 13 s (30 atoms, 48 k-points) to 47 s (60 atoms, 24 k-points) on 16 vCPUs, summing to 36 min.", "Our DFT code, r²SCAN DFPT permittivity and Born charges with their ground state (30 atoms, 48 k-points, further k-points of its own for the field's response): 18 s on 16 vCPUs (AMD EPYC).", "phonopy, phonon spectrum and thermal properties from given force constants (30 atoms): 9 s on 4 vCPUs (AMD EPYC).", "phonopy, phonon density of states from given force constants (30 atoms): 4 s on 4 vCPUs (AMD EPYC).", "Together these used 9.7 vCPU-hours."]}}